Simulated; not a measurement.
{"formula": "YNbPt6", "space_group": "P4/mmm", "property": "optical response and colour of a metal", "method": {"name": "r²SCAN", "program": "dft", "known_error": "In our tests on 21 metals, its reflectance near 633 nm missed the measured one by 4 percentage points in the median, but by 19 to 28 in copper, TiN and AuAl₂, and in an earlier test by 38 in VN."}, "notes": ["The spectrum is that of independent particles, without local fields or spin–orbit coupling. The free electrons' damping isn't calculated, but taken as 0.1 eV. The transitions between bands are smeared by 0.1 eV, and their lifetimes, which would smooth peaks and dips, are left out.", "A reflectance is a flat surface's at normal incidence, and the colour is that of its mirror reflection in daylight. They and ε are means over polarisations. The film is free-standing and has that mean ε, and the sunlight is AM1.5G. The sphere is far smaller than the wavelength, and a value for a range is a mean over photon energy.", "The lowest plasmon is taken as the first energy at which ε₁ rises through zero with an ε₂ under 2, or under 5 if that zero is sharp. The strongest peak of energy loss can lie far higher. Over 8 eV ε₁ often grazes zero, so the plasmon can be many eV wide, and another zero could have counted. Its energy hasn't been tested against measurement."], "structure": {"cell": {"a": 4.03, "c": 8.093}, "sites": [["Y", "1a", 0, 0, 0], ["Nb", "1b", 0, 0, 0.5], ["Pt", "1c", 0.5, 0.5, 0], ["Pt", "1d", 0.5, 0.5, 0.5], ["Pt", "4i", 0, 0.5, 0.2648]], "relaxed_in": "r²SCAN", "starting_structure": "a calculated one from the Alexandria database"}, "values": {"unscreened_plasma_energy_of_free_electrons_eV": 1.94, "least_unscreened_plasma_energy_over_polarisations_eV": 1.76, "polarisation_of_plasmon_and_onset": "across c", "lowest_plasmon_eV": 12.88, "interband_onset_eV": null, "reflectance_percent": {"450 nm": 63, "550 nm": 62, "633 nm": 57, "650 nm": 57}, "permittivity_at_633_nm": {"ε1": 24, "ε2": 33}, "interband_ε2": {"0.5 eV": 20, "0.75 eV": 22, "1 eV": 31, "1.25 eV": 32, "1.5 eV": 32, "2 eV": 35, "3 eV": 28, "5 eV": 9.4}, "colour_CIELAB": {"L*": 82, "a*": -2, "b*": -1, "C*": 2}, "sunlight_absorbed_by_an_opaque_piece_percent": 42, "daylight_through_a_10_nm_film_percent": 9, "width_of_hyperbolic_range_eV": 0.0, "absorption_of_a_small_sphere_in_water_um2_per_um3": {"400 to 700 nm": 6.8, "700 to 1350 nm": 2.3}, "mean_interband_ε2_from_800_to_2500_nm": 28}, "ground_state": {"method": "r²SCAN", "program": "dft", "energy_above_hull_meV_per_atom": 0, "magnetic_order": "none"}, "notes_on_the_results": {"notes": ["The free electrons' plasma energy is 1.94 eV (2.0 across c and 1.8 along c). The plasmon is given for light polarised across c, where the crystal conducts best. That polarisation's ε₁ first rises through zero at 0.25 eV, but with an ε₂ of 30 that is too damped to count as a plasmon. The lowest zero that is sharp, or has little loss, is the plasmon at 12.88 eV.", "Up to 8 eV, the mean ε₂ of the transitions between bands has a local peak of 42 at 2.2 eV. For light polarised across c, the ε₂ of the transitions between bands is already over 1 at 0.3 eV, the lowest energy that is looked at, so no onset is given. A clear window, in which it stays under 1 just above the plasmon, is looked for only where the plasmon lies under 5 eV.", "The absorption of a small sphere of it in water has no strong, clear peak between 0.5 and 5 eV, but rises to 56 μm² per μm³ by 5 eV. The sphere's plasmon needs ε₁ near −3.5 and a small ε₂.", "From 2.68 eV to 2.82 eV, ε₁ is negative for one polarisation and positive for another. But to count as hyperbolic it has to be larger in size than ε₂ in both, and no such range is 0.05 eV wide. Within that stretch it comes nearest at 2.74 eV, where ε is −2.1 + 35i across c and 1.9 + 34i along c."]}, "run_times": {"this_property": ["r²SCAN single point with independent-particle optics (8 atoms, 486 k-points, 147 bands, k·p interpolation between the k-points): 2.0 min on 4 vCPUs (AMD EPYC)."]}}